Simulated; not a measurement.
{"formula": "La2Pt8Ge", "space_group": "Amm2", "property": "optical response and colour of a metal", "method": {"name": "r²SCAN", "program": "dft", "known_error": "In our tests on 21 metals, its reflectance near 633 nm missed the measured one by 4 percentage points in the median, but by 19 to 28 in copper, TiN and AuAl₂, and in an earlier test by 38 in VN."}, "notes": ["The spectrum is that of independent particles, without local fields or spin–orbit coupling. The free electrons' damping isn't calculated, but taken as 0.1 eV. The transitions between bands are smeared by 0.1 eV, and their lifetimes, which would smooth peaks and dips, are left out.", "A reflectance is a flat surface's at normal incidence, and the colour is that of its mirror reflection in daylight. They and ε are means over polarisations. The film is free-standing and has that mean ε, and the sunlight is AM1.5G. The sphere is far smaller than the wavelength, and a value for a range is a mean over photon energy.", "r²SCAN misplaces the f levels of La, so the transitions from or to them are unreliable.", "The lowest plasmon is taken as the first energy at which ε₁ rises through zero with an ε₂ under 2, or under 5 if that zero is sharp. The strongest peak of energy loss can lie far higher. Over 8 eV ε₁ often grazes zero, so the plasmon can be many eV wide, and another zero could have counted. Its energy hasn't been tested against measurement."], "structure": {"cell": {"a": 4.29, "b": 17.782, "c": 5.49}, "sites": [["La", "4d", 0, 0.1242, 0], ["Pt", "2a", 0, 0, 0.4908], ["Pt", "2b", 0.5, 0, 0.1536], ["Pt", "4d", 0, 0.202, 0.4955], ["Pt", "4e", 0.5, 0.1134, 0.4918], ["Pt", "4e", 0.5, 0.25, 0.2432], ["Ge", "2b", 0.5, 0, 0.729]], "relaxed_in": "r²SCAN", "starting_structure": "a calculated one from the Open Quantum Materials Database"}, "values": {"unscreened_plasma_energy_of_free_electrons_eV": 3.83, "least_unscreened_plasma_energy_over_polarisations_eV": 3.12, "polarisation_of_plasmon_and_onset": "along a", "lowest_plasmon_eV": 12.45, "interband_onset_eV": null, "reflectance_percent": {"450 nm": 53, "550 nm": 58, "633 nm": 62, "650 nm": 62}, "permittivity_at_633_nm": {"ε1": -6.2, "ε2": 24}, "interband_ε2": {"0.5 eV": 56, "0.75 eV": 47, "1 eV": 41, "1.25 eV": 39, "1.5 eV": 35, "2 eV": 23, "3 eV": 14, "5 eV": 7.2}, "plasmonic_quality_−ε1/ε2_at_633_nm": 0.26, "colour_CIELAB": {"L*": 81, "a*": 2, "b*": 4, "C*": 5}, "sunlight_absorbed_by_an_opaque_piece_percent": 39, "daylight_through_a_10_nm_film_percent": 22, "width_of_hyperbolic_range_eV": 0.0, "absorption_of_a_small_sphere_in_water_um2_per_um3": {"400 to 700 nm": 15, "700 to 1350 nm": 3.9}, "mean_interband_ε2_from_800_to_2500_nm": 42}, "ground_state": {"method": "r²SCAN", "program": "dft", "energy_above_hull_meV_per_atom": 0, "magnetic_order": "none"}, "notes_on_the_results": {"notes": ["The free electrons' plasma energy is 3.83 eV (4.6 along a, 3.1 along b and 3.7 along c). The plasmon is given for light polarised along a, where the crystal conducts best. That polarisation's ε₁ first rises through zero at 6.53 eV, but with an ε₂ of 4.5 that is too damped to count as a plasmon. With such a loss a zero counts only if its width is under a fifth of its energy, and this one's width is more than that energy. The lowest zero that is sharp, or has little loss, is the plasmon at 12.45 eV.", "For light polarised along a, the ε₂ of the transitions between bands is already over 1 at 0.3 eV, the lowest energy that is looked at, so no onset is given. A clear window, in which it stays under 1 just above the plasmon, is looked for only where the plasmon lies under 5 eV.", "At 633 nm, depending on the polarisation, it reflects 66% along a, 63% along b and 56% along c, a contrast of 10 points.", "The absorption of a small sphere of it in water has no strong, clear peak between 0.5 and 5 eV, but rises to 70 μm² per μm³ by 5 eV. The sphere's plasmon needs ε₁ near −3.5 and a small ε₂.", "From 0.52 eV to 1.64 eV, ε₁ is negative for one polarisation and positive for another, and that is the widest of several such stretches. But to count as hyperbolic it has to be larger in size than ε₂ in both, and no such range is 0.05 eV wide. Within that stretch it comes nearest at 1.28 eV, where ε is −7.4 + 42i along a, −0.23 + 39i along b and 5.6 + 33i along c."]}, "run_times": {"this_property": ["r²SCAN single point with independent-particle optics (11 atoms, 270 k-points, 135-point k-mesh for the optics, 217 bands, k·p interpolation between the k-points): 3.8 min on 4 vCPUs (AMD EPYC)."]}}